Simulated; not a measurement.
{"formula": "Tl2Ga2Sb2O7", "space_group": "P-3m1", "property": "orbital make-up of the electronic states", "method": {"name": "r²SCAN, with Löwdin's projections of the states", "program": "our DFT code", "known_error": "In our tests on 61 crystals, our DFT code and VASP agreed within 0.05 eV on a centre and 1 point on a share nine times in ten, but another choice of orbitals often changes a share by 10 to 60% of itself, and typically moves a centre by 0.1 eV, or by 0.3 for an early metal's d and 0.7 for a metal's p."}, "notes": ["Our DFT code projects the states on free atoms' orbitals, made orthogonal by Löwdin's method, and our own script averages over energy, so counts and shares are approximate.", "A shell's centre is the mean energy of the middle 80% of its filled states, over all its element's atoms, and its marks are the means around their 10% and 90% points. Its count includes its share of the bonds, so a formally empty shell has one too.", "What a shell has below the lowest energy that is counted, as in the 2s bands of N, O and F, is left out, so its count can be short.", "Energies are from the valence-band top, and states are counted down to −12 eV, or −17 for Tl 6s, Ga 4s and Sb 5s. A shell may have gaps between its marks, so its centre is a mean and needn't be a level. Weight in a distant band can pull a mark far out, and the centre too.", "The shares of the highest filled and the lowest empty state are means over any states that are degenerate with them. Those within 0.3 eV can differ, since a flatter band nearby can outweigh that state.", "The rest of the states lies in shells that aren't named, such as most elements' outer s, or in no orbital, as between the atoms.", "These states are calculated without spin–orbit coupling, which would split Sb 5p and Tl 6p.", "The remaining notes are on the crystal's structure and ground state.", "The gap in r²SCAN is typically 20 to 30% too narrow, by our tests."], "structure": {"cell": {"a": 5.778, "c": 8.444}, "sites": [["Tl", "2d", "1/3", "2/3", 0.4098], ["Ga", "2c", 0, 0, 0.2114], ["Sb", "2d", "1/3", "2/3", 0.8398], ["O", "1a", 0, 0, 0], ["O", "6i", 0.1721, 0.8279, 0.7091]], "relaxed_in": "r²SCAN", "starting_structure": "a calculated one, made by putting other elements into a structure from the Materials Project or the Crystallography Open Database and relaxing it with the learned potential PET-OMat"}, "values": {"filled_shells": {"Tl 6s": {"electrons_per_atom": 1.8, "centre_eV": -2.78, "lower_mark_eV": -4.7, "upper_mark_eV": -0.2}, "Tl 6p": {"electrons_per_atom": 0.6, "centre_eV": -2.48, "lower_mark_eV": -4.5, "upper_mark_eV": -0.8}, "Ga 4s": {"electrons_per_atom": 0.5, "centre_eV": -5.71, "lower_mark_eV": -8.0, "upper_mark_eV": -3.9}, "Ga 4p": {"electrons_per_atom": 0.8, "centre_eV": -3.44, "lower_mark_eV": -5.3, "upper_mark_eV": -1.8}, "Sb 5s": {"electrons_per_atom": 1.4, "centre_eV": -5.97, "lower_mark_eV": -8.1, "upper_mark_eV": -0.4}, "Sb 5p": {"electrons_per_atom": 1.6, "centre_eV": -2.87, "lower_mark_eV": -4.8, "upper_mark_eV": -0.3}, "O 2p": {"electrons_per_atom": 5.0, "centre_eV": -2.27, "lower_mark_eV": -5.4, "upper_mark_eV": -0.5}}, "shares_within_0.3_eV_of_the_valence_band_top_percent": {"O 2p": 58, "Tl 6s": 16, "Sb 5p": 12, "Sb 5s": 10, "Tl 6p": 2, "the rest": 2}, "shares_within_0.3_eV_of_the_conduction_band_bottom_percent": {"Sb 5p": 40, "Tl 6p": 25, "O 2p": 16, "Ga 4s": 3, "Ga 4p": 1, "the rest": 15}, "shares_of_the_highest_filled_state_percent": {"O 2p": 60, "Tl 6s": 18, "Sb 5p": 11, "Sb 5s": 8, "Tl 6p": 1, "the rest": 2}, "shares_of_the_lowest_empty_state_percent": {"Sb 5p": 40, "Tl 6p": 26, "O 2p": 16, "Ga 4s": 2, "Ga 4p": 1, "the rest": 15}}, "ground_state": {"method": "r²SCAN", "program": "our DFT code", "energy_above_hull_meV_per_atom": 25, "magnetic_order": "none"}, "run_times": {"this_property": ["Our DFT code, r²SCAN single point with density of states (13 atoms, 75 k-points, 847-point k-mesh for the density of states): 7 s on 16 vCPUs (AMD EPYC)."]}}